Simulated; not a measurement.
{"formula": "Mg(ClO3)2·2H2O", "space_group": "P2_1/c", "property": "refractive index and optical absorption", "method": {"name": "r²SCAN+rVV10 by independent particles, moved to HSE06's gap, without excitons, local fields, phonons or spin–orbit coupling", "program": "dft", "known_error": "In our tests on 54 crystals with direct gaps over 1.2 eV, it missed the refractive index measured below the gap by 3% on average, while Abbe numbers were about a quarter too high, and absorption near the edge was often only half the measured."}, "notes": ["Local fields would lower the index and the absorption most for light polarised perpendicular to its layers. In our tests on four layered semiconductors, that index less the one within the layers was 0.2 to 0.6 too high, so a large birefringence may be half the real one, and a small one many times too small or of the wrong sign.", "The onsets share the error of HSE06's gap. In our tests on 19 crystals other than halides to which it gave over 6 eV, HSE06 missed the measured gap, mostly an edge of absorption, by 0.65 eV on average, and was usually too narrow.", "Coordinates of k are in the reciprocal axes of the conventional cell.", "The remaining notes are on the crystal's structure and ground state.", "The gap in r²SCAN+rVV10 is typically 20 to 30% too narrow, by our tests."], "structure": {"cell": {"a": 6.223, "b": 5.328, "c": 9.78, "beta": 97.26}, "sites": [["Mg", "2a", 0, 0, 0], ["H", "4e", 0.2686, 0.1455, 0.4174], ["H", "4e", 0.3868, 0.2381, 0.0507], ["Cl", "4e", 0.2444, 0.6683, 0.2579], ["O", "4e", 0.0351, 0.6971, 0.3188], ["O", "4e", 0.1978, 0.7602, 0.6099], ["O", "4e", 0.269, 0.2078, 0.9767], ["O", "4e", 0.3939, 0.6384, 0.827]], "relaxed_in": "r²SCAN+rVV10", "starting_structure": "a calculated one from the Materials Project"}, "values": {"refractive_index_at_long_wavelengths": 1.61, "electronic_permittivity": 2.6, "refractive_index_at_589_nm": 1.63, "refractive_index_at_589_nm_by_polarisation": {"along b": 1.53, "at 14° from a": 1.66, "at 21° from c": 1.69}, "birefringence_at_long_wavelengths": 0.148, "birefringence_at_589_nm": 0.155, "abbe_number": 61, "onset_of_direct_absorption_at_1_per_μm_eV": 7.43, "onset_above_band_gap_eV": 0.16, "onset_of_direct_absorption_at_10_per_μm_eV": 7.57, "direct_absorption_at_589_nm_per_μm": 0, "efficiency_of_an_ideal_solar_cell_0.5_μm_thick_by_direct_absorption_percent": 0.0}, "ground_state": {"method": "r²SCAN+rVV10", "program": "dft", "energy_above_hull_meV_per_atom": 57, "magnetic_order": "none"}, "notes_on_the_results": {"notes": ["Every transition is moved up by 1.33 eV, which makes the least direct gap 7.40 eV, as in HSE06. The band gap in HSE06 is 7.26 eV, and without phonons nothing is absorbed between the two.", "The transition across r²SCAN+rVV10's least direct gap, at a point near k = (0.37, 0.26, 0), is weak: its Kane energy 2|p|²/m is 0.13 eV, as a mean over polarisations. The first transition at that point whose mean Kane energy is 1 eV or more lies 0.50 eV higher.", "Some polarisation reaches 1 per μm at 7.41 eV, and at 7.53 eV all of them do, a spread of 0.11 eV. The first polarisation lies along b and the last nearly perpendicular to the ab plane, 90° apart.", "Up to 14 eV, the mean ε₂, smoothed, has peaks of 2.7 at 8.0 eV, 4.3 at 10.7 eV and 1.1 at 12.0 eV."]}, "run_times": {"this_property": ["HSE06 single point with band energies (30 atoms, 18 k-points, bands at 8 k-points): 32 s on 16 vCPUs (AMD EPYC).", "r²SCAN+rVV10 single point with independent-particle optics, 2 runs (30 atoms, 60 k-points): 19 s (1 k-point for the optics, 55 empty bands) and 2.1 min (81 empty bands) on 16 vCPUs (AMD EPYC).", "Together these used 47 vCPU-minutes."]}}